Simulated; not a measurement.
{"formula": "Ba6PdAs2N", "space_group": "P2_1/c", "property": "band gap", "method": {"name": "HSE06, without phonons or spin–orbit coupling", "program": "dft", "known_error": "We have no test on such magnets, and in our tests on 44 magnetic insulators of 3d metals HSE06 missed the measured gap by 0.7 eV on average."}, "notes": ["The least direct gap is taken within one spin.", "HSE06's band edges were sought on its k-mesh, at points where the ground state's bands lie at or near their edges, and where its own levels pointed to a narrower gap. So a place that symmetry doesn't fix is usually taken from those bands, and is only rough.", "Coordinates of k are in the reciprocal axes of the conventional cell."], "caution": "The crystal's structure or ground state is in some doubt; see the notes after the results.", "structure": {"cell": {"a": 7.555, "b": 8.401, "c": 13.143, "beta": 124.44}, "sites": [["Ba", "4e", 0.1415, 0.1718, 0.44], ["Ba", "4e", 0.2735, 0.7042, 0.4378], ["Ba", "4e", 0.3952, 0.0486, 0.2683], ["Pd", "2a", 0, 0, 0], ["As", "4e", 0.2093, 0.0915, 0.7499], ["N", "2d", 0.5, 0, 0.5]], "relaxed_in": "r²SCAN+rVV10", "starting_structure": "a calculated one from the Alexandria database"}, "values": {"band_gap_eV": 0.09, "gap_type": "indirect, but nearly direct", "valence_top_at": "near k = (0.2, 0, 0.24)", "conduction_bottom_at": "near k = (0.12, 0.2, −0.32)", "least_direct_gap_eV": 0.11, "least_direct_gap_at": "near k = (0.17, 0, 0.33)"}, "ground_state": {"method": "r²SCAN+rVV10", "program": "dft", "energy_above_hull_meV_per_atom": 71, "band_gap_eV": 0.0, "magnetic_order": "ferromagnetic"}, "notes_on_the_results": {"notes": ["At their nearest, the two edges' k-points lie 0.27 Å⁻¹ apart.", "Both edges belong to the majority spin.", "The remaining notes are on the crystal's structure and ground state.", "DFT often gives a metal weak moments that the real one lacks, so this one's may not be real.", "The ground state's bands, in r²SCAN+rVV10, touch or overlap only slightly, and that functional can close a real gap."]}, "run_times": {"this_property": ["HSE06 single point with band energies, 4 runs (20 atoms, 18 k-points, spin-polarised): from 48 s (bands at 13 k-points) to 2.8 min (bands at 9 k-points) on 32 vCPUs, summing to 6.9 min.", "PBEsol+U single point (20 atoms, 4 k-points, spin-polarised): 18 s on 4 vCPUs (Intel Xeon).", "HSE06 single point (20 atoms, 18 k-points, spin-polarised): 27 s on 32 vCPUs (AMD EPYC).", "Together these used 3.9 vCPU-hours."]}}